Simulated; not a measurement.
{"formula": "SrLa2O4", "space_group": "Fd-3m", "property": "point defect", "of": {"defect": "Mg on La's site"}, "method": {"name": "HSE06 supercell at one k-point, with the atoms held where r²SCAN left them after a search in PBEsol, and corrected for its size", "program": "VASP 6.6.1, with our DFT code for the band gap and the permittivities, and pydefect 0.10.1 for the correction", "known_error": "Only two deep acceptors' levels were checked, which were 0.06 and 0.13 eV deeper than measured; it binds localised holes less deeply than our study in r²SCAN, by up to 2 eV in the widest gaps."}, "notes": ["This Mg has no valence electron left to give once the defect's charge is −1, so at +1 the further holes are on the host's atoms. Only the nearest neighbours are listed, so longer bonds may be left out.", "The remaining notes are on the crystal's structure and ground state.", "The gap in r²SCAN is typically 20 to 30% too narrow, by our tests."], "caution": "Some of these results are doubtful; see the notes after them.", "structure": {"origin_choice": 2, "cell": {"a": 10.321}, "sites": [["Sr", "8a", 0.125, 0.125, 0.125], ["La", "16d", 0.5, 0.5, 0.5], ["O", "32e", 0.264, 0.264, 0.264]], "relaxed_in": "r²SCAN", "starting_structure": "a calculated one from the Materials Project"}, "values": {"host_band_gap_eV": 5.14, "stable_charges": [1, -1], "transition_levels": [{"charges": "+1/-1", "above_valence_band_eV": 1.07, "below_conduction_band_eV": 4.08}]}, "ground_state": {"method": "r²SCAN", "program": "our DFT code", "energy_above_hull_meV_per_atom": 72, "magnetic_order": "none"}, "notes_on_the_results": {"notes": ["Charges from +3 to −1 were calculated, in a supercell of 56 atoms whose images lie 10.3 Å apart. There, at one mean-value k-point, away from Γ, VASP relaxed 19 defect structures with PBEsol, and then, with r²SCAN, the best at each charge that the defect held. A relaxation stops, often at its first step in the second functional, once it is predicted to gain under 4 meV more in the first or 8 meV in the second, and that gain is counted. One that runs out of steps may have up to 50 meV left. The size correction (after Kumagai and Oba) uses a static permittivity of 16.8.", "VASP then ran HSE06 on four of the defect's structures and on the perfect cell, with the atoms held. Those are the states that were stable in r²SCAN or might become so, and the hybrid hasn't tested any other charge. The valence-band top is the perfect cell's highest level, moved by r²SCAN's step from its k-point to the true top, and the gap of 5.1 eV is HSE06's by our DFT code.", "As the Fermi level rises through the gap, the defect's charge goes from +1 to −1. (+1/−1) lies 1.07 eV above the valence-band top and 4.08 eV below the conduction-band bottom. It takes more than one electron at once (negative U), and there the charge 0 lies 0.29 eV higher.", "Counting from the valence-band top, the study from r²SCAN's energies, in the same gap, has (+1/0) unsettled at 0.69 eV; (0/−1) at 1.15 eV. That study's energy at a charge of 0 isn't plain r²SCAN's, whose self-interaction tends to spread a carrier. The trapped hole's energy is taken from its orbital, as calculated in the same structure without that carrier.", "At a charge of −1, it has 4 O at 2.07 to 2.31 Å, where La had 6 O at 2.44 Å (of which 2 O are now 2.72 to 2.97 Å away), and lies 0.4 Å off the site. At a charge of +1, it has 5 O at 2.04 Å, where La had 6 O at 2.44 Å (of which 1 O is now 3.53 Å away), and lies 0.5 Å off the site, and 3 O atoms have moved 0.7 to 0.9 Å off their sites, and two O have formed a bond of 1.54 Å.", "At a charge of +1, HSE06 leaves a force of 0.7 eV/Å, net of any in the perfect cell, on an atom, so that state might gain up to some tenths of an eV by relaxing. With self-interaction taken out, the study in r²SCAN traps a hole 1.15 eV from the valence-band top, at a charge of 0. Methods can differ by half an eV or more on such a carrier, even on one structure.", "Much of the conduction-band bottom lies on La, whose 4f levels r²SCAN misplaces, so the defect's levels are less sure than usual.", "HSE06 often makes so wide a gap too narrow, by a few tenths of an eV or, in the widest, by over 2 eV, so levels may lie further from one edge or both than is given, and one just inside the true gap may be missed.", "The remaining notes are on the crystal's structure and ground state.", "Another structure of this formula, one from the Materials Project in space group Pnma, lies 30 meV per atom below the crystal."]}, "run_times": {"this_property": ["Our DFT code, r²SCAN single point (14 atoms, 4×4×4 k-mesh): 8 s on 4 vCPUs (AMD EPYC).", "Our DFT code, HSE06 single point with band energies (14 atoms, 3×3×3 k-mesh, bands at 2 k-points): 36 s on 16 vCPUs (AMD EPYC).", "Our DFT code, r²SCAN single point with band energies (14 atoms, 4×4×4 k-mesh, bands at 4 k-points): 10 s on 4 vCPUs (AMD EPYC).", "Our DFT code, r²SCAN DFPT Γ-point phonons, permittivity and Born charges with their ground state (14 atoms, 4×4×4 k-mesh, further k-points of its own for the field's response): 31 s on 16 vCPUs (AMD EPYC).", "pydefect, finite-size charge corrections, 34 runs: 2 to 5 s each on 4 vCPUs (AMD EPYC), summing to 1.7 min.", "Its runs, timed or not, include those on the perfect crystal, and the semilocal search for the defect's structures."]}}